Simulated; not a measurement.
{"formula": "BaAlIO6", "space_group": "P312", "property": "band gap", "method": {"name": "HSE06, without phonons or spin–orbit coupling, but for the values that name the coupling", "program": "dft", "known_error": "In our tests on crystals other than halides to which it gave 4 to 6 eV, HSE06 missed 14 measured band gaps by 0.4 eV on average, nearly always too narrow, and 28 edges of absorption by as much, either way."}, "notes": ["HSE06's band edges were sought on its k-mesh, at points where the ground state's bands lie at or near their edges, and where its own levels pointed to a narrower gap. So a place that symmetry doesn't fix is usually taken from those bands, and is only rough.", "The change that spin–orbit coupling makes to the gap is from HSE06 made self-consistent with it.", "Coordinates of k are in the reciprocal axes of the conventional cell."], "structure": {"cell": {"a": 5.065, "c": 5.833}, "sites": [["Ba", "1a", 0, 0, 0], ["Al", "1d", "1/3", "2/3", 0.5], ["I", "1f", "2/3", "1/3", 0.5], ["O", "6l", 0.3882, 0.0044, 0.6831]], "relaxed_in": "r²SCAN", "starting_structure": "a calculated one, made by putting other elements into a structure from the Materials Project or the Crystallography Open Database and relaxing it with the learned potential PET-OMat"}, "values": {"band_gap_eV": 4.78, "gap_type": "indirect", "valence_top_at": "near k = (0.21, 0.04, 0.05)", "conduction_bottom_at": "Γ", "least_direct_gap_eV": 4.91, "least_direct_gap_at": "Γ", "band_gap_with_spin_orbit_eV": 4.77, "least_direct_gap_with_spin_orbit_eV": 4.89}, "ground_state": {"method": "r²SCAN", "program": "dft", "energy_above_hull_meV_per_atom": 0, "band_gap_eV": 3.6, "band_gap_with_spin_orbit_eV": 3.59, "magnetic_order": "none"}, "run_times": {"this_property": ["HSE06 single point with band energies, 2 runs (9 atoms, bands at 1 k-point): 12 s (4×4×4 k-mesh) and 18 s (48 k-points) on 16 vCPUs (Intel Xeon).", "HSE06+SOC single point with band energies (9 atoms, 48 k-points, bands at 1 k-point): 70 s on 16 vCPUs (Intel Xeon).", "Together these used 27 vCPU-minutes."]}}